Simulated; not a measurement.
{"formula": "Na3Sc3TeSe8", "space_group": "R-3m", "property": "orbital make-up of the electronic states", "method": {"name": "r²SCAN+rVV10, with Löwdin's projections of the states", "program": "our DFT code", "known_error": "In our tests on 61 crystals, our DFT code and VASP agreed within 0.05 eV on a centre and 1 point on a share nine times in ten, but another choice of orbitals often changes a share by 10 to 60% of itself, and typically moves a centre by 0.1 eV, or by 0.3 for an early metal's d and 0.7 for a metal's p."}, "notes": ["Our DFT code projects the states on free atoms' orbitals, made orthogonal by Löwdin's method, and our own script averages over energy, so counts and shares are approximate.", "A shell's centre is the mean energy of the middle 80% of its filled states, over all its element's atoms, and its marks are the means around their 10% and 90% points. Its count includes its share of the bonds, so a formally empty shell has one too.", "Energies are from the valence-band top, and states are counted down to −17 eV. A shell may have gaps between its marks, so its centre is a mean and needn't be a level. Weight in a distant band can pull a mark far out, and the centre too.", "The shares of the highest filled and the lowest empty state are means over any states that are degenerate with them. Those within 0.3 eV can differ, since a flatter band nearby can outweigh that state.", "The rest of the states lies in shells that aren't named, such as most elements' outer s, or in no orbital, as between the atoms. Most metals' empty p shells aren't projected on, so their neighbours' counts and shares take in part of that weight.", "The d shell of Sc is wide enough to take in part of the neighbours' states, so its weight in the filled states can be too high.", "These states are calculated without spin–orbit coupling, which would split Se 4p and Te 5p.", "The remaining notes are on the crystal's structure and ground state.", "The gap in r²SCAN+rVV10 is typically 20 to 30% too narrow, by our tests."], "values": {"filled_shells": {"Sc 3d": {"electrons_per_atom": 1.6, "centre_eV": null, "lower_mark_eV": null, "upper_mark_eV": -1.1}, "Te 5s": {"electrons_per_atom": 2.0, "centre_eV": -11.16, "lower_mark_eV": -14.1, "upper_mark_eV": -2.5}, "Te 5p": {"electrons_per_atom": 3.1, "centre_eV": null, "lower_mark_eV": null, "upper_mark_eV": -2.9}, "Se 4p": {"electrons_per_atom": 4.8, "centre_eV": -2.09, "lower_mark_eV": -4.0, "upper_mark_eV": -0.8}}, "shares_within_0.3_eV_of_the_valence_band_top_percent": {"Se 4p": 75, "Te 5s": 12, "Sc 3d": 11, "Te 5p": 1, "the rest": 1}, "shares_within_0.3_eV_of_the_conduction_band_bottom_percent": {"Te 5p": 39, "Sc 3d": 28, "Se 4p": 25, "the rest": 8}, "shares_of_the_highest_filled_state_percent": {"Se 4p": 74, "Te 5s": 13, "Sc 3d": 12, "the rest": 1}, "shares_of_the_lowest_empty_state_percent": {"Te 5p": 50, "Se 4p": 26, "Sc 3d": 15, "the rest": 9}}, "structure": {"cell": {"a": 7.845, "c": 20.523}, "sites": [["Na", "9d", 0.5, 0, 0.5], ["Sc", "9e", 0.5, 0, 0], ["Te", "3a", 0, 0, 0], ["Se", "6c", 0, 0, 0.2597], ["Se", "18h", 0.1623, 0.8377, 0.5916]], "relaxed_in": "r²SCAN+rVV10", "starting_structure": "a calculated one from the Alexandria database"}, "ground_state": {"method": "r²SCAN+rVV10", "program": "our DFT code", "energy_above_hull_meV_per_atom": 6, "magnetic_order": "none"}, "notes_on_the_results": {"notes": ["Part of Sc 3d lies far down, among the s bands, which pull its lower mark down to −8.5 eV, and can pull its centre too, which comes out at −2.34 eV, so neither is given as a value.", "Part of Te 5p lies far down, among the s bands, which pull its lower mark down to −10.4 eV, and can pull its centre too, which comes out at −4.80 eV, so neither is given as a value."]}, "run_times": {"this_property": ["Our DFT code, r²SCAN+rVV10 single point with density of states (15 atoms, 4×4×4 k-mesh, 9×9×9 k-mesh for the density of states): 57 s on 16 vCPUs (Intel Xeon)."]}}